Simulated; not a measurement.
{"formula": "Ti6PtC4", "space_group": "Cmcm", "property": "orbital make-up of the electronic states", "method": {"name": "r²SCAN, with Löwdin's projections of the states", "program": "our DFT code", "known_error": "In our tests on 61 crystals, our DFT code and VASP agreed within 0.05 eV on a centre and 1 point on a share nine times in ten, but another choice of orbitals often changes a share by 10 to 60% of itself, and typically moves a centre by 0.1 eV, or by 0.3 for an early metal's d and 0.7 for a metal's p."}, "notes": ["Our DFT code projects the states on free atoms' orbitals, made orthogonal by Löwdin's method, and our own script averages over energy, so counts and shares are approximate.", "A shell's centre is the mean energy of the middle 80% of its filled states, over all its element's atoms, and its marks are the means around their 10% and 90% points. Its count includes its share of the bonds, so a formally empty shell has one too.", "Energies are from the Fermi level, and states are counted down to −12 eV, or −17 for Ti 3d and C 2p. A shell may have gaps between its marks, so its centre is a mean and needn't be a level. Weight in a distant band can pull a mark far out, and the centre too.", "Densities of states are of both spins, and are converged to about 5%, except beside narrow peaks and in dips. Those at the Fermi level are averaged over about 0.1 eV, so beside a steep edge they take in its tail.", "The rest of the states lies in shells that aren't named, such as most elements' outer s, or in no orbital, as between the atoms. Most metals' empty p shells aren't projected on, so their neighbours' counts and shares take in part of that weight.", "These states are calculated without spin–orbit coupling, which would split Pt 5d."], "structure": {"cell": {"a": 3.1, "b": 10.36, "c": 16.447}, "sites": [["Ti", "4a", 0, 0, 0], ["Ti", "4c", 0, 0.1474, 0.25], ["Ti", "8f", 0, 0.2759, 0.577], ["Ti", "8f", 0, 0.4615, 0.1479], ["Pt", "4c", 0, 0.8364, 0.25], ["C", "8f", 0, 0.0911, 0.121], ["C", "8f", 0, 0.3611, 0.0393]], "relaxed_in": "r²SCAN", "starting_structure": "a calculated one from the Alexandria database"}, "values": {"filled_shells": {"Ti 3d": {"electrons_per_atom": 2.8, "centre_eV": -2.65, "lower_mark_eV": null, "upper_mark_eV": -0.5}, "Pt 5d": {"electrons_per_atom": 8.8, "centre_eV": -4.26, "lower_mark_eV": -5.2, "upper_mark_eV": -2.8}, "C 2p": {"electrons_per_atom": 3.4, "centre_eV": -3.16, "lower_mark_eV": -4.9, "upper_mark_eV": -1.8}}, "states_at_the_fermi_level_per_eV_per_atom": 0.33, "mean_states_per_eV_per_atom_in_ranges_from_the_fermi_level": {"−1.5 to 0 eV": 0.4, "−0.3 to 0 eV": 0.31, "0 to 0.3 eV": 0.33, "0 to 1.5 eV": 0.45}, "shares_at_the_fermi_level_percent": {"Ti 3d": 75, "C 2p": 8, "Pt 5d": 6, "the rest": 11}, "states_at_the_fermi_level_per_eV_per_atom_of_its_element": {"Ti 3d": 0.45, "Pt 5d": 0.22, "C 2p": 0.071}}, "ground_state": {"method": "r²SCAN", "program": "our DFT code", "energy_above_hull_meV_per_atom": 14, "magnetic_order": "none"}, "notes_on_the_results": {"notes": ["Part of Ti 3d lies far down, among the s bands, which pull its lower mark down to −6.9 eV, so that isn't given as a value.", "Within 1.5 eV of the Fermi level the density of states, per eV and atom and averaged over about 0.1 eV, is highest (0.74) at −0.50 eV. It stays above half of that from −1.08 to −0.28 eV. Within 1.5 eV of the Fermi level it is lowest (0.16) at −1.30 eV."]}, "run_times": {"this_property": ["Our DFT code, r²SCAN single point with density of states (22 atoms, 432 k-points, 1,936-point k-mesh for the density of states): 94 s on 16 vCPUs (AMD EPYC)."]}}